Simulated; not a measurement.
{"formula": "CuTiTeO6", "space_group": "C2/c", "property": "effective masses", "method": {"name": "r²SCAN without spin–orbit coupling or phonons, as the bare bands' conductivity masses, averaged over each edge's carriers at 300 K", "program": "The DFT code and BoltzTraP2 26.3.1"}, "notes": ["A carrier's mass is the harmonic mean over directions.", "The distance to the next band is the least at one k-point, among the states within 0.1 eV of the edge.", "The moments are held in their order, which a real crystal may have lost at 300 K. Another order, even of nearly the same energy, can halve or double a heavy mass.", "The remaining notes are on the crystal's structure and ground state.", "r²SCAN can choose the wrong magnetic order, or give one to a crystal that really has none."], "caution": "Some of these results are doubtful; see the notes after them.", "values": {"electron_mass_mₑ": 4.1, "electron_masses_by_direction_mₑ": {"at 18° from [101]": 2.6, "along b": 3.5, "at 15° from [10−1]": 14}, "electron_density_of_states_mass_mₑ": 5.3, "effective_density_of_conduction_states_at_300_K_per_cm3": 3.1e+20, "distance_to_the_next_conduction_band_of_its_spin_eV": 0.0, "hole_mass_mₑ": 8.6, "hole_masses_by_direction_mₑ": {"along [10−1]": 5.7, "at 29° from the normal to the bc plane": 12, "along b": 12}, "hole_density_of_states_mass_mₑ": 12, "effective_density_of_valence_states_at_300_K_per_cm3": 9.8e+20, "distance_to_the_next_valence_band_of_its_spin_eV": 0.0}, "structure": {"cell": {"a": 4.936, "b": 9.146, "c": 9.034, "beta": 91.41}, "sites": [["Cu", "4a", 0, 0, 0], ["Ti", "4e", 0, 0.3042, 0.25], ["Te", "4e", 0, 0.6293, 0.25], ["O", "8f", 0.1605, 0.4719, 0.364], ["O", "8f", 0.1799, 0.144, 0.3711], ["O", "8f", 0.1852, 0.2237, 0.8612]], "relaxed_in": "r²SCAN", "starting_structure": "a calculated one from the Alexandria database"}, "ground_state": {"method": "r²SCAN", "program": "dft", "energy_above_hull_meV_per_atom": 67, "magnetic_order": "antiferromagnetic"}, "notes_on_the_results": {"notes": ["HSE06 puts a band edge in another valley, so the masses may differ from these.", "The gap of these bands, 1.40 eV, is well under HSE06's, 3.47, but HSE06 can overstate the gaps of such compounds, so either may be the nearer.", "The magnetic cell is twice as large as the crystal's primitive cell. That folds the bands, so the next band can be the same one, brought from another wavevector.", "The remaining notes are on the crystal's structure and ground state.", "The crystal's relaxation began in space group P-31c with 18 atoms in the primitive cell, and didn't keep that symmetry.", "The crystal lies 67 meV per atom above another structure of this formula, one from our own calculations in space group Pc.", "Without a U, the gap in r²SCAN of a compound with moments on an open d shell can be several times too narrow."], "on_the_method": {"known_error": "We have no test on magnets or on bands as narrow as its electrons' and holes', whose masses depend strongly on the functional, and whose real carriers often hop as small polarons."}}, "run_times": {"this_property": ["r²SCAN single point with band energies, 8 runs (36 atoms, 192 k-points, spin-polarised): from 61 s (bands at 1 k-point) to 2.7 min (bands at 170 k-points) on 16 vCPUs (AMD EPYC), summing to 17 min.", "BoltzTraP2, band interpolation and Boltzmann transport (36 atoms, 16 bands, 455 irreducible k-points): 6 s on 4 vCPUs (AMD EPYC).", "Together these used 4.5 vCPU-hours."]}}